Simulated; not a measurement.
{"formula": "La2Ni2Ga", "space_group": "P4/mbm", "property": "relaxed structure and formation energy", "method": {"name": "r²SCAN", "program": "dft", "known_error": "On alloys and other crystals with few anions or none in our tests, it missed measured formation enthalpies by 0.05 eV per atom and volumes by 1.5% on average. Its competing phases and elements may have used any of our builds. Put on one zero, their energies agreed within 0.13 meV per atom in nine of ten, but about one magnetic run in fifty ended in another state."}, "notes": ["A learned potential took the relaxation's first steps, and DFT finished it. No distortion of lower symmetry was looked for, except any that an order of spins or orbitals brings, so the crystal may be unstable against one.", "The hull is built from a list of measured and predicted phases of these elements, in the same method. Most of those were relaxed by a learned potential and then loosely by DFT, which in a few left the potential's cell as it was.", "In our tests the cohesive energies of 22 transition metals missed by 0.4 eV per atom on average, and a compound carries its elements' errors in proportion.", "The states at the Fermi level are averaged over about 0.1 eV.", "The formation energy is relative to double hcp La, ferromagnetic fcc Ni and α-Ga."], "caution": "Some of these results are doubtful; see the notes after them.", "structure": {"cell": {"a": 7.378, "c": 3.886}, "sites": [["La", "4g", 0.1848, 0.6848, 0], ["Ni", "4h", 0.3822, 0.8822, 0.5], ["Ga", "2b", 0, 0, 0.5]], "relaxed_in": "r²SCAN", "before_relaxation": {"source": "a calculated one from the Alexandria database", "space_group": "P4/mbm", "cell": {"a": 7.415, "c": 3.896}, "sites": [["La", "4g", 0.1826, 0.6826, 0], ["Ni", "4h", 0.3801, 0.8801, 0.5], ["Ga", "2b", 0, 0, 0.5]]}}, "values": {"formation_energy_eV_per_atom": -0.411, "energy_above_hull_meV_per_atom": 64, "cohesive_energy_eV_per_atom": 4.41, "band_gap_eV": 0.0, "states_at_fermi_level_per_eV_per_atom": 0.69, "unenhanced_sommerfeld_coefficient_mJ_per_K2_per_mol_of_atoms": 1.63, "density_g_per_cm3": 7.3, "volume_Å3_per_atom": 21.15, "magnetic_order": "none", "dimensions_of_bonding": 3, "is_polar": false, "nearest_neighbours_Å": {"Ni–Ni": 2.46, "La–Ni": 2.83, "Ni–Ga": 2.95}, "neighbours": {"La": "6 Ni (2 at 2.83 and 4 at 3.00 Å), 4 Ga at 3.32 Å and 7 La (4 at 3.81, 1 at 3.86 and 2 at 3.89 Å)", "Ni": "1 Ni at 2.46 Å, 6 La (2 at 2.83 and 4 at 3.00 Å) and 2 Ga at 2.95 Å", "Ga": "4 Ni at 2.95 Å and 8 La at 3.32 Å [distorted cuboctahedron]"}, "shortest_distances_of_other_pairs_Å": {"Ga–Ga": 3.89}, "lowest_mixture_of_other_formulas": [{"formula": "LaNiGa", "space_group": "P2_1/c", "share_of_atoms": 0.6, "formation_energy_eV_per_atom": -0.615, "structure_is_from": "the Materials Project"}, {"formula": "LaNi", "space_group": "Cmcm", "share_of_atoms": 0.4, "formation_energy_eV_per_atom": -0.264, "structure_is_from": "the Materials Project"}], "energy_above_that_mixture_meV_per_atom": 64}, "notes_on_the_results": {"notes": ["In a separate calculation of its elastic constants at 0 K, a strain lowered the structure's energy, so it came out mechanically unstable. These values are for it undistorted.", "Another structure of this formula, one from Alexandria in space group C2/c, lies 51 meV per atom below the crystal. That structure has a formation energy of −0.462 eV per atom and 20.5 Å³ per atom, and is listed with 10 atoms in its primitive cell. On its own mesh of k-points, that structure's gap is zero in r²SCAN.", "The relaxed crystal is itself among the listed phases, one built by analogy with a form of La₂Ni₂In.", "No lower state came from starting with parallel or opposed spins."]}, "run_times": {"relaxation_and_ground_state": ["The learned potential PET-OMat, first guess at the structure, which DFT may not use (10 atoms): 9 s on 4 vCPUs (AMD EPYC).", "r²SCAN single point, 14 runs (10 atoms): from 12 s (192 k-points, light settings) to 67 s (160 k-points, spin-polarised, light settings) on 4 vCPUs (Intel Xeon), summing to 7.4 min.", "r²SCAN single point, 3 runs (20 atoms, 96 k-points, spin-polarised, light settings): 11 to 20 s each on 16 vCPUs (Intel Xeon), summing to 45 s.", "r²SCAN relaxation (10 atoms, 180 k-points, 5 steps): 31 s on 4 vCPUs (Intel Xeon).", "r²SCAN single point with band energies (10 atoms, 216 k-points, bands at 128 k-points): 20 s on 16 vCPUs (Intel Xeon).", "Together these used 50 vCPU-minutes."]}}